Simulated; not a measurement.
{"formula": "CdSe", "space_group": "P6_3mc", "property": "point defect", "of": {"defect": "Li on Cd's site"}, "method": {"name": "HSE06 supercell at one k-point, with the atoms relaxed from where r²SCAN+rVV10 left them after a search in PBEsol, and corrected for its size, with r²SCAN+rVV10's changes of energy in a larger supercell of 96 atoms", "program": "VASP 6.6.1, with our DFT code for the band gap and the permittivities, and pydefect 0.10.1 for the correction", "known_error": "Only two deep acceptors' levels were checked, which were 0.06 and 0.13 eV deeper than measured; those tests had no larger supercell and no relaxation in the hybrid."}, "notes": ["Charges from +1 to −1 were calculated, in a supercell of 48 atoms whose images lie 11.1 Å apart. There, at one mean-value k-point, away from Γ, VASP relaxed ten defect structures with PBEsol, and then, with r²SCAN+rVV10, the best at each charge that the defect held. A relaxation stops, often at its first step in the second functional, once it is predicted to gain under 4 meV more in the first or 8 meV in the second, and that gain is counted. One that runs out of steps may have up to 50 meV left. The size correction (after Kumagai and Oba) uses a static permittivity of 9.4 to 9.9 by axis.", "This Li has no valence electron left to give once the defect's charge is −1, so at +1 the further holes are on the host's atoms, some of which may have formed a new bond. Only the nearest neighbours are listed, so longer bonds may be left out."], "caution": "Some of these results are doubtful; see the notes after them.", "structure": {"cell": {"a": 4.317, "c": 7.042}, "sites": [["Cd", "2b", "1/3", "2/3", 0], ["Se", "2b", "1/3", "2/3", 0.3757]], "relaxed_in": "r²SCAN+rVV10", "starting_structure": "a measured one from the Crystallography Open Database"}, "values": {"host_band_gap_eV": 1.58, "stable_charges": [1, -1], "further_charges_may_be_stable": true, "transition_levels": [{"charges": "+1/-1", "above_valence_band_eV": 0.15, "below_conduction_band_eV": 1.44}]}, "ground_state": {"method": "r²SCAN+rVV10", "program": "our DFT code", "energy_above_hull_meV_per_atom": 0, "magnetic_order": "none"}, "notes_on_the_results": {"notes": ["VASP then relaxed the perfect cell and three of the defect's structures in HSE06, on the same lattice but without dispersion forces. The perfect cell's atoms hardly moved. The valence-band top is the perfect cell's highest level, moved by r²SCAN's step from its k-point to the true top, and the gap of 1.6 eV is HSE06's by our DFT code.", "With r²SCAN+rVV10, VASP also relaxed the states that are stable or nearly so in a larger supercell, of 96 atoms whose images lie 14.1 Å apart, and corrected them likewise. That changed their energies by +0.08 eV at +1 and −0.01 eV at −1. HSE06 wasn't run in that cell, and its energies at those charges are given the same changes.", "As the Fermi level rises through the gap, the defect's charge goes from +1 to −1. (+1/−1) lies 0.15 eV above the valence-band top and 1.44 eV below the conduction-band bottom. It takes more than one electron at once, but there the charge 0 lies 0.05 eV higher by a hydrogen-like estimate, so near that a negative U isn't shown.", "Counting from the valence-band top, the study from r²SCAN+rVV10's energies, in the same gap, has (0/−1) shallow, about 0.095 eV from the valence-band top by a hydrogen-like model.", "At a charge of −1, it has 4 Se at 2.54 Å, where Cd had 4 Se at 2.64 Å. At a charge of +1, it has 4 Se at 2.40 to 2.56 Å, where Cd had 4 Se at 2.64 Å, and lies 0.5 Å off the site, and 2 Se atoms have moved 1.0 Å off their sites.", "In HSE06 some of the charge is in a band at a charge of 0, so that state is left out.", "The defect's own relaxation in HSE06 gained 0.01 eV at +1 and 0.00 eV at −1.", "A charge of 0 came out stable in r²SCAN, and here its energy is only an estimate, so the level that skips it may be false.", "The remaining notes are on the crystal's structure and ground state.", "At its size, the gap in r²SCAN+rVV10 is typically 20 to 40% too narrow, by our tests, and can be under half the real one."]}, "run_times": {"this_property": ["Our DFT code, r²SCAN single point, 2 runs (4 atoms): 6 s (108 k-points) and 7 s (486 k-points) on 4 vCPUs (AMD EPYC).", "Our DFT code, r²SCAN single point with band energies, 3 runs (4 atoms): from 5 s (108 k-points, bands at 3 k-points) to 8 s (108 k-points, bands at 64 k-points) on 4 vCPUs (AMD EPYC), summing to 20 s.", "Our DFT code, HSE06 single point (4 atoms, 196 k-points): 13 s on 16 vCPUs (AMD EPYC).", "Our DFT code, r²SCAN DFPT Γ-point phonons, permittivity and Born charges with their ground state (4 atoms, 245 k-points, 700-point k-mesh for the density and further k-points of its own for the field's response): 83 s on 4 vCPUs (AMD EPYC).", "pydefect, finite-size charge corrections, 13 runs: 2 to 3 s each on 4 vCPUs (AMD EPYC), summing to 31 s.", "Its runs, timed or not, include those on the perfect crystal, and the semilocal search for the defect's structures."]}}